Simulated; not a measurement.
{"formula": "SrAu4Si", "space_group": "Cmcm", "property": "orbital make-up of the electronic states", "method": {"name": "r²SCAN, with Löwdin's projections of the states", "program": "our DFT code", "known_error": "In our tests on 61 crystals, our DFT code and VASP agreed within 0.05 eV on a centre and 1 point on a share nine times in ten, but another choice of orbitals often changes a share by 10 to 60% of itself, and typically moves a centre by 0.1 eV, or by 0.3 for an early metal's d and 0.7 for a metal's p."}, "notes": ["Our DFT code projects the states on free atoms' orbitals, made orthogonal by Löwdin's method, and our own script averages over energy, so counts and shares are approximate.", "A shell's centre is the mean energy of the middle 80% of its filled states, over all its element's atoms, and its marks are the means around their 10% and 90% points. Its count includes its share of the bonds, so a formally empty shell has one too.", "Energies are from the Fermi level, and states are counted down to −12 eV, or −17 for Si 3p. A shell may have gaps between its marks, so its centre is a mean and needn't be a level. Weight in a distant band can pull a mark far out, and the centre too.", "Densities of states are of both spins, and are converged to about 5%, except beside narrow peaks and in dips. Those at the Fermi level are averaged over about 0.1 eV, so beside a steep edge they take in its tail.", "The rest of the states lies in shells that aren't named, such as most elements' outer s, or in no orbital, as between the atoms. Most metals' empty p shells aren't projected on, so their neighbours' counts and shares take in part of that weight.", "The empty d shell of Sr is projected on for the shares, and not for the counts.", "The d shell of Sr is wide enough to take in part of the neighbours' states, so its weight at the Fermi level can be too high.", "These states are calculated without spin–orbit coupling, which would split Au 5d."], "structure": {"cell": {"a": 4.508, "b": 20.169, "c": 5.689}, "sites": [["Sr", "4c", 0, 0.3787, 0.25], ["Au", "4a", 0, 0, 0], ["Au", "4c", 0, 0.5549, 0.25], ["Au", "8f", 0, 0.2078, 0.5027], ["Si", "4c", 0, 0.1086, 0.25]], "relaxed_in": "r²SCAN", "starting_structure": "a calculated one from the Alexandria database"}, "values": {"filled_shells": {"Au 5d": {"electrons_per_atom": 9.7, "centre_eV": -4.83, "lower_mark_eV": -6.4, "upper_mark_eV": -3.2}, "Si 3p": {"electrons_per_atom": 3.2, "centre_eV": -4.01, "lower_mark_eV": -7.3, "upper_mark_eV": -0.6}}, "states_at_the_fermi_level_per_eV_per_atom": 0.31, "mean_states_per_eV_per_atom_in_ranges_from_the_fermi_level": {"−1.5 to 0 eV": 0.33, "−0.3 to 0 eV": 0.25, "0 to 0.3 eV": 0.32, "0 to 1.5 eV": 0.35}, "shares_at_the_fermi_level_percent": {"Si 3p": 27, "Sr 4d": 20, "Au 5d": 16, "the rest": 38}, "states_at_the_fermi_level_per_eV_per_atom_of_its_element": {"Sr 4d": 0.36, "Au 5d": 0.073, "Si 3p": 0.49}}, "ground_state": {"method": "r²SCAN", "program": "our DFT code", "energy_above_hull_meV_per_atom": 61, "magnetic_order": "none"}, "notes_on_the_results": {"notes": ["Within 1.5 eV of the Fermi level the density of states, per eV and atom and averaged over about 0.1 eV, is highest (0.47) at −0.65 eV. Within 1.5 eV of the Fermi level it is lowest (0.21) at −0.30 eV."]}, "run_times": {"this_property": ["Our DFT code, r²SCAN single point with density of states, 2 runs (12 atoms, 384 k-points, 2,700-point k-mesh for the density of states): 46 to 71 s each on 16 vCPUs (AMD EPYC).", "Of these, the runs added for the analysis of the shells (methods run: r²SCAN) used 12 vCPU-minutes.", "Of these, the runs added for the analysis of the Fermi level (methods run: r²SCAN) used 19 vCPU-minutes.", "A calculation may also rest on runs that weren't added for it."]}}